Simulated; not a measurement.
{"formula": "Rb4CeAc3S8", "space_group": "R-3m", "property": "effective masses", "method": {"name": "r²SCAN+rVV10 without spin–orbit coupling or phonons, as the bare bands' conductivity masses, averaged over each edge's carriers at 300 K", "program": "The DFT code and BoltzTraP2 26.3.1"}, "notes": ["A carrier's mass is the harmonic mean over directions.", "The distance to the next band is the least at one k-point, among the states within 0.1 eV of the edge.", "A density-of-states mass is that of one band with both spins which would hold as many carriers.", "Spin–orbit coupling on its heavy atoms can change the masses markedly.", "The moments are held in their order, which a real crystal may have lost at 300 K. Another order, even of nearly the same energy, can halve or double a heavy mass.", "Values are capped at 50 mₑ. A heavier mass is only rough, and the interpolation's noise can make it far too light.", "The calculated cell is nearly 4 copies of a smaller one. That folds the bands, so the next band can be the same one, brought from another wavevector.", "The remaining notes are on the crystal's structure and ground state.", "r²SCAN leaves the 4f electron of trivalent Ce at the Fermi level, which can make an insulator a metal. A partly filled 4f shell has several states in r²SCAN, and a calculation can end in one that is up to 0.1 eV per atom above the lowest.", "r²SCAN+rVV10 can choose the wrong magnetic order, or give one to a crystal that really has none."], "caution": "Some of these results are doubtful; see the notes after them.", "structure": {"cell": {"a": 8.777, "c": 22.855}, "sites": [["Rb", "3a", 0, 0, 0], ["Rb", "9e", 0.5, 0, 0], ["Ce", "3b", 0, 0, 0.5], ["Ac", "9d", 0.5, 0, 0.5], ["S", "6c", 0, 0, 0.2362], ["S", "18h", 0.1622, 0.8378, 0.5679]], "relaxed_in": "r²SCAN+rVV10", "starting_structure": "a calculated one from the Alexandria database"}, "values": {"electron_mass_mₑ": 15, "electron_masses_by_direction_mₑ": {"in the ab plane": 11, "along c": "over 50"}, "electron_density_of_states_mass_mₑ": 11, "effective_density_of_conduction_states_at_300_K_per_cm3": 8.8e+20, "distance_to_the_next_conduction_band_of_its_spin_eV": 0.01, "distance_to_the_conduction_bottom_of_the_other_spin_eV": 0.11, "hole_mass_mₑ": "over 50", "hole_masses_by_direction_mₑ": {"in the ab plane": "over 50", "along c": "over 50"}, "hole_density_of_states_mass_mₑ": 16, "effective_density_of_valence_states_at_300_K_per_cm3": 1.6e+21, "distance_to_the_next_valence_band_of_its_spin_eV": 1.94, "distance_to_the_valence_top_of_the_other_spin_eV": 1.93}, "ground_state": {"method": "r²SCAN+rVV10", "program": "dft", "energy_above_hull_meV_per_atom": 5, "magnetic_order": "ferromagnetic", "kind_of_order_is_decided_in_this_method": false}, "notes_on_the_results": {"notes": ["Electrons: 10.7 mₑ in the ab plane and 110 along c, with a harmonic mean of 15.3. Their density-of-states mass, that of one band with both spins which would hold as many carriers as all their valleys do, is 10.7 mₑ. At the edge's own wavevector, the next band of its spin lies 0.09 eV higher. Among the states within 0.1 eV of the edge, that vertical distance falls to about 0.01 eV. The other spin's edge lies about 0.11 eV higher.", "Holes: 3400 mₑ in the ab plane and 5600 along c, with a harmonic mean of 3900. Their density-of-states mass, that of one band with both spins which would hold as many carriers as all their valleys do, is 16.1 mₑ. At the edge's own wavevector, the next band of its spin lies 1.94 eV lower. Among the states within 0.1 eV of the edge, that vertical distance is no smaller. The other spin's edge lies about 1.93 eV lower.", "The gap of these bands, 1.06 eV, is well under HSE06's, 3.32, so their edges may be other states than the real ones, or have other shapes.", "The conduction band may be cerium's 4f, which r²SCAN misplaces.", "The remaining notes are on the crystal's structure and ground state.", "The magnetic order is undecided, since the lowest states are too close to rank with confidence. The spins lie 8.8 Å or more apart and hardly couple, so they would be paramagnetic at all but the lowest temperatures.", "Beside the open 4f shell of trivalent Ce, the gap in r²SCAN+rVV10 usually opens at the 4f levels, and one of this size was typically a third of HSE06's in our tests."], "on_the_method": {"known_error": "We have no test on magnets or on bands as narrow as its electrons' and holes', whose masses depend strongly on the functional, and whose real carriers often hop as small polarons."}}, "run_times": {"this_property": ["r²SCAN+rVV10 single point with band energies, 5 runs (16 atoms, 128 k-points, spin-polarised): from 48 s (bands at 124 k-points) to 3.2 min (bands at 320 k-points) on 16 vCPUs, summing to 11 min.", "BoltzTraP2, band interpolation and Boltzmann transport (16 atoms, 10 bands, 183 irreducible k-points): 3 s on 4 vCPUs (AMD EPYC).", "Together these used 2.8 vCPU-hours."]}}